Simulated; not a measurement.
{"formula": "Cu4CrSe4", "space_group": "I-42m", "property": "electric field gradients and quadrupole couplings", "method": {"name": "r²SCAN", "program": "dft", "known_error": "In our tests on 74 crystals, none a known magnet or with a U, 83 quadrupole couplings lay typically 10% from the measured ones, but small ones can be far off, and in four salts with nearly degenerate d orbitals Fe's Mössbauer splittings were mostly 1.6 to 3 times too large."}, "notes": ["The gradients are for atoms at rest. Vzz is the tensor's principal value of largest size. A coupling is the size of eQVzz/h, for the isotope's tabulated quadrupole moment Q (Stone, IAEA, INDC(NDS)-0833, 2021). A site's number counts its element's sites in the structure's order.", "The gradients are those of the magnetic state, whose order, uneven filling of the orbitals or slight distortion can give a site a gradient or an asymmetry that the structure's symmetry forbids. Where it makes a site's atoms differ, the largest is given. An NQR line leaves out the hyperfine field of that order, which would split it.", "The remaining notes are on the crystal's structure and ground state.", "r²SCAN can give a metal moments that are too large, or that the real one lacks, and can choose the wrong order."], "caution": "Some of these results are doubtful; see the notes after them.", "structure": {"cell": {"a": 5.578, "c": 11.234}, "sites": [["Cu", "4c", 0, 0.5, 0], ["Cu", "4e", 0, 0, 0.2461], ["Cr", "2a", 0, 0, 0], ["Se", "8i", 0.2502, 0.2502, 0.1252]], "relaxed_in": "r²SCAN", "starting_structure": "a calculated one from the Alexandria database"}, "values": {"sites": {"Cu1": {"Vzz_1e21_V_per_m2": -1.44, "asymmetry": 0.2, "Vzz_axis": "at right angles to c", "isotope": "63Cu", "quadrupole_coupling_size_MHz": 7.65, "highest_NQR_line_MHz": 3.85}, "Cu2": {"Vzz_1e21_V_per_m2": 0.61, "asymmetry": 0.26, "Vzz_axis": "at right angles to c", "isotope": "63Cu", "quadrupole_coupling_size_MHz": 3.24, "highest_NQR_line_MHz": 1.64}, "Cr": {"Vzz_1e21_V_per_m2": -0.05, "asymmetry": 0.0, "isotope": "53Cr", "quadrupole_coupling_size_MHz": 0.172, "highest_NQR_line_MHz": 0.086}, "Se": {"Vzz_1e21_V_per_m2": 4.53, "asymmetry": 0.17}}}, "ground_state": {"method": "r²SCAN", "program": "dft", "energy_above_hull_meV_per_atom": 89, "magnetic_order": "ferromagnetic"}, "notes_on_the_results": {"notes": ["By Löwdin's projections, Cu1's d orbitals hold 9.74 electrons, and dxy + dx²−y² − (dxz + dyz)/2 − dz² is −0.01, with z along the axis of Vzz; Cu2's d orbitals hold 9.75 electrons, and dxy + dx²−y² − (dxz + dyz)/2 − dz² is −0.04, with z along the axis of Vzz. These counts move charge from anions to cations, so they compare only between sites with like neighbours, and to about 0.03 electron. A positive imbalance makes Vzz more positive, but uneven p orbitals, which aren't counted, often outweigh it.", "At Cr and Se, a coarser mesh of k-points may change the gradient by up to a quarter, or by 0.04 × 10²¹ V/m² where it is small."]}, "run_times": {"this_property": ["r²SCAN single point with electric field gradients, 2 runs (9 atoms, spin-polarised): 61 s (1,024 k-points) and 2.0 min (2,304 k-points) on 16 vCPUs (AMD EPYC).", "r²SCAN single point (9 atoms, 600 k-points, spin-polarised): 48 s on 16 vCPUs (AMD EPYC).", "Together these used 61 vCPU-minutes."]}}